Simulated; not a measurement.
{"formula": "Sc3CoCu2", "space_group": "Cmmm", "property": "orbital make-up of the electronic states", "method": {"name": "r²SCAN, with Löwdin's projections of the states", "program": "our DFT code", "known_error": "In our tests on 61 crystals, our DFT code and VASP agreed within 0.05 eV on a centre and 1 point on a share nine times in ten, but another choice of orbitals often changes a share by 10 to 60% of itself, and typically moves a centre by 0.1 eV, or by 0.3 for an early metal's d and 0.7 for a metal's p."}, "notes": ["Our DFT code projects the states on free atoms' orbitals, made orthogonal by Löwdin's method, and our own script averages over energy, so counts and shares are approximate.", "A shell's centre is the mean energy of the middle 80% of its filled states, over all its element's atoms, and its marks are the means around their 10% and 90% points. Its count includes its share of the bonds, so a formally empty shell has one too.", "Energies are from the Fermi level, and states are counted down to −12 eV, or −17 for Sc 3d. A shell may have gaps between its marks, so its centre is a mean and needn't be a level. Weight in a distant band can pull a mark far out, and the centre too.", "Densities of states are of both spins, and are converged to about 5%, except beside narrow peaks and in dips. Those at the Fermi level are averaged over about 0.1 eV, so beside a steep edge they take in its tail.", "The rest of the states lies in shells that aren't named, such as most elements' outer s, or in no orbital, as between the atoms. Most metals' empty p shells aren't projected on, so their neighbours' counts and shares take in part of that weight.", "The d shell of Sc is wide enough to take in part of the neighbours' states, so its weight in the filled states and at the Fermi level can be too high.", "The remaining notes are on the crystal's structure and ground state.", "r²SCAN puts the magnetic metals Cr, Fe and Co too low in energy beside many of their compounds, so one that has been made can seem unstable, most of all where that element is among its competing phases.", "r²SCAN can give a metal moments that are too large, or that the real one lacks, and can choose the wrong order."], "structure": {"cell": {"a": 4.551, "b": 13.616, "c": 3.2}, "sites": [["Sc", "2a", 0, 0, 0], ["Sc", "4i", 0, 0.3382, 0], ["Co", "2c", 0.5, 0, 0.5], ["Cu", "4j", 0, 0.164, 0.5]], "relaxed_in": "r²SCAN", "starting_structure": "a calculated one from the Alexandria database"}, "values": {"filled_shells": {"Sc 3d": {"electrons_per_atom": 2.0, "centre_eV": -1.85, "lower_mark_eV": -3.9, "upper_mark_eV": -0.3}, "Co 3d": {"electrons_per_atom": 7.9, "centre_eV": -1.92, "lower_mark_eV": -3.1, "upper_mark_eV": -1.0}, "Cu 3d": {"electrons_per_atom": 9.7, "centre_eV": -3.36, "lower_mark_eV": -3.8, "upper_mark_eV": -2.7}}, "states_at_the_fermi_level_per_eV_per_atom": 0.64, "mean_states_per_eV_per_atom_in_ranges_from_the_fermi_level": {"−1.5 to 0 eV": 0.81, "−0.3 to 0 eV": 0.67, "0 to 0.3 eV": 0.56, "0 to 1.5 eV": 0.72}, "shares_at_the_fermi_level_percent": {"Sc 3d": 54, "Cu 3d": 7, "Co 3d": 7, "the rest": 32}, "states_at_the_fermi_level_per_eV_per_atom_of_its_element": {"Sc 3d": 0.7, "Co 3d": 0.26, "Cu 3d": 0.13}}, "ground_state": {"method": "r²SCAN", "program": "our DFT code", "energy_above_hull_meV_per_atom": 11, "magnetic_order": "antiferromagnetic"}, "notes_on_the_results": {"notes": ["Within 1.5 eV of the Fermi level the density of states, per eV and atom and averaged over about 0.1 eV, is highest (1.21) at −1.10 eV. Within 1.5 eV of the Fermi level it is lowest (0.32) at +1.35 eV.", "The remaining notes are on the crystal's structure and ground state.", "The crystal lies 11 meV per atom above another structure of this formula, one from OQMD in space group P4/mmm."]}, "run_times": {"this_property": ["Our DFT code, r²SCAN single point with density of states (12 atoms, 264 k-points, 1,500-point k-mesh for the density of states, spin-polarised): 45 s on 16 vCPUs (AMD EPYC)."]}}